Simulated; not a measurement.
{"formula": "La4TiO4Se4", "space_group": "C2/m", "property": "Seebeck coefficient against doping and temperature", "of": {"carriers": "holes"}, "method": {"name": "Boltzmann equation at a constant relaxation time, on HSE06's bands with spin–orbit coupling, as our own script fitted them to its levels and r²SCAN's", "program": "The DFT code and BoltzTraP2 26.3.1", "known_error": "In our tests on 16 doped crystals with gaps under 1 eV in r²SCAN, it missed 66 measured coefficients by 20 μV/K in the median, and nine in ten by under 70."}, "notes": ["BoltzTraP2 interpolated the bands from 432 k-points that symmetry leaves distinct, and misses further points near the edges by about 1 meV.", "Each mass is that of one parabolic band with as many holes and the same conductivity or Seebeck coefficient.", "While one sign of carrier conducts, the coefficient depends on how the relaxation time changes with energy, and not on its length. The second set of values has scattering in proportion to the density of states, which in doped crystals missed measurements by more, nearly always falling short, and sometimes had the wrong sign.", "The highest power factor is sought among the dopings of 10¹⁷ to 10²¹ per cm³ that give the coefficient the carriers' own sign, and leave the Fermi level within 0.5 eV of the gap.", "Doping only moves the Fermi level in the static crystal's bands, which is crude at 10²¹ per cm³. Phonon drag and polarons are left out, and whether the crystal can be so doped or so heated isn't calculated."], "caution": "Some of these results are doubtful; see the notes after them.", "values": {"net_doping_per_cm3": [1e+18, 1e+19, 1e+20, 1e+21], "seebeck_coefficient_microvolt_per_K": {"300 K": [617, 420, 235, 69], "600 K": [701, 503, 306, 116], "900 K": [725, 543, 345, 151]}, "seebeck_coefficient_with_scattering_by_density_of_states_microvolt_per_K": {"300 K": [498, 304, 138, 38], "600 K": [630, 432, 240, 76], "900 K": [648, 495, 300, 122]}, "seebeck_coefficient_by_axis_microvolt_per_K": {"best conducting": {"300 K": [620, 423, 236, 64], "600 K": [692, 493, 296, 97], "900 K": [718, 521, 322, 118]}, "second": {"300 K": [617, 421, 245, 108], "600 K": [760, 563, 368, 195], "900 K": [742, 625, 429, 239]}, "third": {"300 K": [591, 394, 202, 57], "600 K": [687, 489, 294, 126], "900 K": [741, 544, 347, 162]}}, "conductivity_over_relaxation_time_1e18_per_ohm_m_s": {"300 K": [0.023, 0.23, 2.2, 16], "600 K": [0.016, 0.16, 1.6, 12], "900 K": [0.012, 0.12, 1.2, 9.8]}, "conductivity_over_relaxation_time_by_axis_1e18_per_ohm_m_s": {"best conducting": {"300 K": [0.056, 0.56, 5.3, 40], "600 K": [0.039, 0.39, 3.7, 28], "900 K": [0.027, 0.27, 2.6, 20]}, "second": {"300 K": [0.0079, 0.078, 0.71, 6.4], "600 K": [0.0069, 0.069, 0.69, 6.9], "900 K": [0.0076, 0.072, 0.73, 7.4]}, "third": {"300 K": [0.0053, 0.053, 0.48, 2.3], "600 K": [0.0031, 0.03, 0.29, 2.1], "900 K": [0.0022, 0.022, 0.21, 1.8]}}, "undoped_seebeck_coefficient_microvolt_per_K": {"900 K": -385}, "undoped_seebeck_coefficient_with_scattering_by_density_of_states_microvolt_per_K": {"900 K": -707}, "undoped_seebeck_coefficient_by_axis_microvolt_per_K": {"best conducting": {"900 K": -766}, "second": {"900 K": 895}, "third": {"900 K": 793}}, "undoped_conductivity_over_relaxation_time_1e18_per_ohm_m_s": {"900 K": 0.0025}, "undoped_conductivity_over_relaxation_time_by_axis_1e18_per_ohm_m_s": {"best conducting": {"900 K": 0.0058}, "second": {"900 K": 0.0016}, "third": {"900 K": 0.00014}}, "undoped_carriers_of_each_sign_per_cm3": {"900 K": 5.8e+16}, "fermi_level_below_the_valence_band_top_eV": {"300 K": [-0.11, -0.05, 0.01, 0.12], "600 K": [-0.3, -0.18, -0.06, 0.09], "900 K": [-0.51, -0.33, -0.15, 0.05]}, "conductivity_mass_in_electron_masses": {"300 K": [1.2, 1.2, 1.3, 1.7], "600 K": [1.7, 1.7, 1.8, 2.3], "900 K": [2.3, 2.3, 2.4, 2.9]}, "seebeck_mass_in_electron_masses": {"300 K": [2.6, 2.6, 2.8, 2.4], "600 K": [2.5, 2.5, 2.5, 2.2], "900 K": [2.3, 2.3, 2.3, 2.1]}, "highest_power_factor_over_relaxation_time_1e10_W_per_m_K2_s": {"300 K": 14, "600 K": 21, "900 K": 24}, "doping_at_that_power_factor_per_cm3": {"300 K": 3e+20, "600 K": 4e+20, "900 K": 6e+20}, "seebeck_coefficient_at_that_power_factor_microvolt_per_K": {"300 K": 159, "600 K": 184, "900 K": 189}, "gap_of_these_bands_eV": 1.42}, "structure": {"cell": {"a": 16.536, "b": 3.924, "c": 10.017, "beta": 117.81}, "sites": [["La", "4i", 0.2245, 0, 0.3222], ["La", "4i", 0.4762, 0, 0.6724], ["Ti", "2a", 0, 0, 0], ["O", "4i", 0.0497, 0, 0.2126], ["O", "4i", 0.3176, 0, 0.5914], ["Se", "4i", 0.1154, 0, 0.6292], ["Se", "4i", 0.3854, 0, 0.9823]], "relaxed_in": "r²SCAN", "starting_structure": "a calculated one, made by putting other elements into a structure from the Materials Project or the Crystallography Open Database and relaxing it with the learned potential PET-OMat"}, "ground_state": {"method": "r²SCAN", "program": "dft", "energy_above_hull_meV_per_atom": 17, "magnetic_order": "none"}, "notes_on_the_results": {"notes": ["The bands are r²SCAN's, corrected by a fit to HSE06's own levels at 41 k-points. Near the edges the fit misses a point that is left out of it by about 5 meV, on average.", "The bands have a gap of 1.42 eV, against a gap of 0.78 eV in r²SCAN with spin–orbit coupling. HSE06 places f bands only roughly, so these results would be unreliable if the narrow f bands of La lay near a band edge, which this calculation doesn't tell.", "Within 0.3 eV of their top, the valence bands have maxima at Γ (one valley), at the zone-boundary point k = (1, 0, 0) (one valley, 0.03 eV lower), at the zone-boundary point k = (1, 0, 0) (one valley, 0.20 eV lower) and at Γ (one valley, 0.22 eV lower). Here k is in the reciprocal axes of the conventional cell. Valleys with a barrier of under 15 meV between them count as one.", "The undoped crystal's own electrons and holes change the coefficient by 10 μV/K or more up to 10¹⁸ per cm³ at 900 K, and the second set's often at heavier doping and lower temperature too. Those values hang on the gap, and on giving electrons and holes the same relaxation time.", "The undoped values hang on the gap, and the coefficient above all on the assumption that electrons and holes have the same relaxation time. At 900 K they hold only for a perfect crystal, since a real one's defects can outnumber so few carriers. At 300 and 600 K the gap is too wide for the sums to give them.", "The values without an axis are for grains of all orientations side by side. In so low a symmetry the axes are the conductivity's principal ones, which are found anew at each doping and temperature. It can conduct under 5% as well along the third as it does at best, so the coefficient there is of little use, and a few carriers of the other sign can set it.", "The remaining notes are on the crystal's structure and ground state.", "At its size, the gap in r²SCAN is typically 20 to 40% too narrow, by our tests, and can be under half the real one."]}, "run_times": {"this_property": ["r²SCAN+SOC single point with band energies, 9 runs (13 atoms, 81 k-points): from 23 s (bands at 11 k-points) to 2.0 min (bands at 85 k-points) on 16 vCPUs, summing to 8.6 min.", "Gaussian-process model of a hybrid's correction to the bands, 3 runs: 3 s each on 4 vCPUs (Intel Xeon), summing to 9 s.", "HSE06+SOC single point with band energies, 3 runs (13 atoms, 24 k-points, light settings): from 86 s (bands at 9 k-points) to 1.7 min (bands at 12 k-points) on 32 vCPUs (AMD EPYC), summing to 4.8 min.", "BoltzTraP2, band interpolation and Boltzmann transport (13 atoms, 8 bands, 432 irreducible k-points): 6 s on 4 vCPUs (Intel Xeon).", "BoltzTraP2, band interpolation and search for valleys (13 atoms, 8 bands, 432 irreducible k-points): 4 s on 4 vCPUs (Intel Xeon).", "Together these used 4.9 vCPU-hours."]}}